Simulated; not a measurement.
{"formula": "LaAuSi3", "space_group": "P2/m", "property": "Bader charges", "method": {"name": "r²SCAN, with Bader's analysis of the density", "program": "our DFT code", "known_error": "In our tests on over 100 crystals, our DFT code's and VASP's mean charges of an element differed by 0.01 e in the median, and by about 0.3 e at most, in perchlorates, where our DFT code's match a calculation with all the electrons."}, "notes": ["Sites are numbered by element in the order of the structure's list, and are given only where an element's atoms differ by 0.05 e or more.", "A Bader charge is not an oxidation state: in a salt it's usually smaller, and in an alloy it also counts how the atoms share the space.", "Our own script averages the atoms' charges, and gives any maximum of the density on a bond between two like atoms of a non-metal or metalloid to those atoms.", "Electrons between the atoms, as in an electride, count as an atom's unless the density has a maximum there.", "The values leave out spin–orbit coupling."], "values": {"mean_charges_e": {"La": 1.52, "Au": -1.18, "Si": -0.11}, "charges_of_unlike_sites_e": {"Si1": 0.02, "Si2": 0.24, "Si3": -0.6}, "mean_basin_volumes_Å3": {"La": 21.2, "Au": 24.0, "Si": 18.5}}, "structure": {"cell": {"a": 4.355, "b": 4.185, "c": 11.19, "beta": 99.61}, "sites": [["La", "2m", 0.1807, 0, 0.3401], ["Au", "2n", 0.3294, 0.5, 0.779], ["Si", "2m", 0.4358, 0, 0.0981], ["Si", "2n", 0.1004, 0.5, 0.1045], ["Si", "2n", 0.2746, 0.5, 0.5519]], "relaxed_in": "r²SCAN", "starting_structure": "a calculated one from the Alexandria database"}, "ground_state": {"method": "r²SCAN", "program": "our DFT code", "energy_above_hull_meV_per_atom": 96, "magnetic_order": "none"}, "run_times": {"this_property": ["Our DFT code, r²SCAN single point with Bader charges (10 atoms, 480 k-points): 11 s on 16 vCPUs (Intel Xeon)."]}}